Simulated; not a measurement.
{"formula": "LaRuCu", "space_group": "Imma", "property": "orbital make-up of the electronic states", "method": {"name": "r²SCAN, with Löwdin's projections of the states", "program": "our DFT code", "known_error": "In our tests on 61 crystals, our DFT code and VASP agreed within 0.05 eV on a centre and 1 point on a share nine times in ten, but another choice of orbitals often changes a share by 10 to 60% of itself, and typically moves a centre by 0.1 eV, or by 0.3 for an early metal's d and 0.7 for a metal's p."}, "notes": ["Our DFT code projects the states on free atoms' orbitals, made orthogonal by Löwdin's method, and our own script averages over energy, so counts and shares are approximate.", "A shell's centre is the mean energy of the middle 80% of its filled states, over all its element's atoms, and its marks are the means around their 10% and 90% points. Its count includes its share of the bonds, so a formally empty shell has one too.", "Energies are from the Fermi level, and states are counted down to −12 eV, or −17 for La 5d. A shell may have gaps between its marks, so its centre is a mean and needn't be a level. Weight in a distant band can pull a mark far out, and the centre too.", "Densities of states are of both spins, and are converged to about 5%, except beside narrow peaks and in dips. Those at the Fermi level are averaged over about 0.1 eV, so beside a steep edge they take in its tail.", "The rest of the states lies in shells that aren't named, such as most elements' outer s, or in no orbital, as between the atoms. Most metals' empty p shells aren't projected on, so their neighbours' counts and shares take in part of that weight.", "The d shell of La is wide enough to take in part of the neighbours' states, so its weight in the filled states and at the Fermi level can be too high.", "The f shell of La is empty in the free atom, so its count is mixed in from other states, and its weight in the filled states and at the Fermi level depends much on the projection."], "structure": {"cell": {"a": 5.099, "b": 5.342, "c": 7.993}, "sites": [["La", "4e", 0, 0.25, 0.6268], ["Ru", "4a", 0, 0, 0], ["Cu", "4c", 0.25, 0.25, 0.25]], "relaxed_in": "r²SCAN", "starting_structure": "a calculated one from the Alexandria database"}, "values": {"filled_shells": {"La 5d": {"electrons_per_atom": 2.4, "centre_eV": -2.6, "lower_mark_eV": -4.8, "upper_mark_eV": -0.5}, "La 4f": {"electrons_per_atom": 0.2, "centre_eV": -1.88, "lower_mark_eV": -3.8, "upper_mark_eV": -0.4}, "Ru 4d": {"electrons_per_atom": 7.4, "centre_eV": -2.15, "lower_mark_eV": -4.0, "upper_mark_eV": -0.8}, "Cu 3d": {"electrons_per_atom": 9.7, "centre_eV": -3.29, "lower_mark_eV": -4.0, "upper_mark_eV": -2.1}}, "states_at_the_fermi_level_per_eV_per_atom": 0.7, "mean_states_per_eV_per_atom_in_ranges_from_the_fermi_level": {"−1.5 to 0 eV": 0.92, "−0.3 to 0 eV": 0.61, "0 to 0.3 eV": 0.94, "0 to 1.5 eV": 0.83}, "shares_at_the_fermi_level_percent": {"Ru 4d": 46, "La 5d": 27, "Cu 3d": 5, "La 4f": 4, "the rest": 18}, "states_at_the_fermi_level_per_eV_per_atom_of_its_element": {"La 5d": 0.56, "La 4f": 0.082, "Ru 4d": 0.97, "Cu 3d": 0.1}}, "ground_state": {"method": "r²SCAN", "program": "our DFT code", "energy_above_hull_meV_per_atom": 7, "magnetic_order": "none"}, "notes_on_the_results": {"notes": ["Within 1.5 eV of the Fermi level the density of states, per eV and atom and averaged over about 0.1 eV, is highest (2.08) at −1.45 eV. It stays above half of that from −1.83 to −1.07 eV, which reaches beyond those 1.5 eV. Within 1.5 eV of the Fermi level it is lowest (0.46) at −0.55 eV."]}, "run_times": {"this_property": ["Our DFT code, r²SCAN single point with density of states (6 atoms, 9×9×9 k-mesh, 17×17×17 k-mesh for the density of states): 32 s on 16 vCPUs (AMD EPYC)."]}}